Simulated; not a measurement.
{"formula": "TmPO4", "space_group": "I4_1/amd", "property": "the elastic constants, and the bulk, shear and Young's moduli, in HSE06+D3", "method": {"name": "small strains in HSE06, starting from the crystal as relaxed in HSE06+D3", "program": "dft", "run_in": "HSE06+D3", "as_run": ["The DFT code strained the relaxed crystal in HSE06+D3. Its stresses are corrected for a coarse k-mesh by runs of r²SCAN+rVV10."], "in_general": "The crystal is relaxed in HSE06, with D3 dispersion if its ground state is in HSE06+D3 or has layers, chains or molecules, and strained slightly along each independent direction, in its magnetic order. Each cell's atoms are relaxed on a coarse k-mesh, and r²SCAN's change of stress on a fine one corrects for that, except in magnetic, correlated or nearly gapless insulators. The moduli are Hill's means at 0 K. The DFT code relaxes the crystal and each strained cell's atoms, and gives the stresses. Our own scripts combine them and fit the constants.", "caveats": ["Our PAW files hold the 4f electrons of Tm in the core, as those of a trivalent ion, so its 4f moments and levels are left out unless a method treats that shell by name."]}, "notes": ["The DFT code strained the relaxed crystal in HSE06+D3. Its stresses are corrected for a coarse k-mesh by runs of r²SCAN+rVV10."], "caution": "Some of these results are doubtful; see the notes after them.", "structure": {"origin_choice": 2, "cell": {"a": 6.762, "c": 5.919}, "sites": [["Tm", "4a", 0, 0.75, 0.125], ["P", "4b", 0, 0.25, 0.375], ["O", "16h", 0, 0.0733, 0.2128]], "relaxed_in": "HSE06+D3", "starting_structure": "a measured one from the Crystallography Open Database"}, "values": {"bulk_modulus_in_HSE06+D3_in_GPa": 169, "shear_modulus_in_HSE06+D3_in_GPa": 77, "Young's_modulus_in_HSE06+D3_in_GPa": 200}, "notes_on_the_results": {"notes": ["Elastic constants in GPa (atoms relaxed under strains of about 1%, x along a and y in the plane of a and b): C₁₁ = 322, C₁₂ = 34.4, C₁₃ = 108, C₃₃ = 410, C₄₄ = 89.1, C₆₆ = 22.1.", "A polycrystal, by Hill's mean: bulk modulus 169 GPa, shear modulus 76.9 GPa, Young's modulus 200 GPa, Poisson's ratio 0.30. The crystal is so anisotropic that the mean is only a rough guide, since Reuss's and Voigt's bounds put the shear modulus between 60.2 and 93.6 GPa.", "Held at the hybrid's lattice and not its own, and with its atoms relaxed, r²SCAN+rVV10 gives a bulk modulus of 178 GPa and a shear modulus of 78.2 GPa."]}, "run_times": {"this_calculation": ["r²SCAN+rVV10 relaxation in a fixed cell for the elastic constants (12 atoms, 5×5×5 k-mesh, 3 steps): 9 s on 4 vCPUs (AMD EPYC).", "r²SCAN+rVV10 relaxation in a fixed cell for the elastic constants, 4 runs (12 atoms, 5×5×5 k-mesh): from 8 s to 26 s (both of those: 5 steps) on 16 vCPUs, summing to 63 s.", "HSE06+D3 relaxation in a fixed cell for the elastic constants, 4 runs (12 atoms, 3×3×3 k-mesh): from 32 s (4 steps) to 78 s (3 steps) on 16 vCPUs, summing to 3.8 min.", "r²SCAN+rVV10 single point for the elastic constants, 8 runs (12 atoms): from 4 s (3×3×3 k-mesh) to 6 s (5×5×5 k-mesh) on 4 vCPUs (AMD EPYC), summing to 38 s.", "Together these used 81 vCPU-minutes."]}}